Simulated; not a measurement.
{"formula": "Zn2TaMoO6", "space_group": "P2_1/m", "property": "relaxed structure and formation energy", "method": {"name": "r²SCAN+U (U = 2.7 eV on Mo)", "program": "dft", "known_error": "On oxides and halides with a U in our tests, it missed measured formation enthalpies by 0.03 eV per atom and volumes by 1% on average. Its competing phases and elements may have used any of our builds. Put on one zero, their energies agreed within 0.13 meV per atom in nine of ten, but about one magnetic run in fifty ended in another state."}, "notes": ["The values with spin–orbit coupling rest on a further run, with no atom moved and the spins started along c. All the others leave it out.", "The hull is built from a list of measured and predicted phases of these elements, in the same method. Most of those were relaxed by a learned potential and then loosely by DFT, which in a few left the potential's cell as it was.", "The energies of the metals with a U, and of O₂, F₂ and Cl₂, each have a shift that is fitted to measured formation enthalpies.", "A label such as Zn1 counts that element's sites, in the structure's order.", "The formation energy is relative to hcp Zn, bcc Ta, Mo's fitted energy and O₂'s fitted energy.", "Our list of phases has no other structure of this formula, so none was compared.", "Its gap is called direct or indirect in the zone of the magnetic cell, which is twice as large as the crystal's primitive cell and folds its bands.", "The gap in r²SCAN+U may be too narrow, but a U on Mo or W can also open a gap in a crystal that is really a metal.", "r²SCAN+U can choose the wrong magnetic order, or give one to a crystal that really has none."], "values": {"formation_energy_eV_per_atom": -2.235, "energy_above_hull_meV_per_atom": 84, "band_gap_eV": 2.49, "gap_is_direct": true, "least_direct_gap_eV": 2.49, "density_g_per_cm3": 7.65, "volume_Å3_per_atom": 10.93, "magnetic_order": "antiferromagnetic", "kind_of_order_is_decided_in_this_method": true, "net_moment_μB_per_formula_unit": 0.0, "formation_energy_with_spin_orbit_eV_per_atom": -2.233, "band_gap_with_spin_orbit_eV": 2.45, "dimensions_of_bonding": 3, "is_polar": false, "nearest_neighbours_Å": {"Ta–O": 1.95, "Zn–O": 1.99, "Mo–O": 2.12}, "neighbours": {"Zn1 and Zn2": "6 O (4 at 1.99 to 2.22 and 2 at 2.70 to 2.71 Å) [2 more O at 2.81 to 2.83 Å]", "Ta": "6 O (2 at 1.95, 2 at 1.98 and 2 at 2.08 Å) [TaO₆ octahedron, angles 86 to 94°]", "Mo": "6 O (4 at 2.12 and 2 at 2.14 Å) [MoO₆ octahedron, angles 81 to 99°]", "O1": "2 Zn at 1.99 and 2.02 Å and 2 Mo at 2.12 Å", "O2": "2 Ta at 2.08 Å and 2 Zn at 2.09 and 2.22 Å", "O3 and O4": "1 Ta at 1.95 to 1.98 Å, 2 Zn (1 at 1.99 to 2.01 and 1 at 2.70 to 2.71 Å) and 1 Mo at 2.12 to 2.14 Å"}, "shortest_distances_of_other_pairs_Å": {"Zn–Mo": 3.15, "Zn–Ta": 3.2, "Zn–Zn": 3.56, "Ta–Mo": 3.71, "Ta–Ta": 3.86, "Mo–Mo": 3.86}, "lowest_mixture_of_other_formulas": [{"formula": "TaMoO4", "space_group": "P-42_1m", "share_of_atoms": 0.6, "formation_energy_eV_per_atom": -2.725, "structure_is_from": "our own calculations"}, {"formula": "ZnO", "space_group": "P6_3mc", "share_of_atoms": 0.4, "formation_energy_eV_per_atom": -1.71, "structure_is_from": "the Materials Project"}], "energy_above_that_mixture_meV_per_atom": 84}, "structure": {"cell": {"a": 5.316, "b": 7.727, "c": 5.324, "beta": 91.67}, "sites": [["Zn", "2e", 0.0327, 0.25, 0.5042], ["Zn", "2e", 0.5189, 0.25, 0.9796], ["Ta", "2a", 0, 0, 0], ["Mo", "2d", 0.5, 0, 0.5], ["O", "2e", 0.3969, 0.25, 0.623], ["O", "2e", 0.9207, 0.25, 0.8768], ["O", "4f", 0.1619, 0.5666, 0.6851], ["O", "4f", 0.3217, 0.0686, 0.1531]], "relaxed_in": "r²SCAN+U (U = 2.7 eV on Mo)", "before_relaxation": {"source": "a calculated one from the Alexandria database", "space_group": "P2_1/m", "cell": {"a": 5.393, "b": 7.842, "c": 5.402, "beta": 91.74}, "sites": [["Zn", "2e", 0.0309, 0.25, 0.5054], ["Zn", "2e", 0.5161, 0.25, 0.9794], ["Ta", "2a", 0, 0, 0], ["Mo", "2d", 0.5, 0, 0.5], ["O", "2e", 0.3973, 0.25, 0.6226], ["O", "2e", 0.9232, 0.25, 0.8787], ["O", "4f", 0.161, 0.5662, 0.6865], ["O", "4f", 0.3203, 0.0677, 0.1527]]}}, "notes_on_the_results": {"notes": ["DFT reaches this structure both by itself and after a learned potential has taken the relaxation's first steps. No distortion of lower symmetry was looked for, except any that an order of spins or orbitals brings, so the crystal may be unstable against one.", "Through its 6 O, each Zn shares edges with 2 Zn, 2 Ta and 2 Mo, and corners with 2 Zn (Zn–O–Zn 123 to 126°), 2 Ta and 2 Mo. Through its 6 O, Ta shares edges with 4 Zn, and corners with 4 Zn, 2 Ta (Ta–O–Ta 137°) and 4 Mo. Through its 6 O, Mo shares edges with 4 Zn, and corners with 4 Zn, 4 Ta and 2 Mo (Mo–O–Mo 132°).", "Occupations of the d shells' natural orbitals, out of 1 for each spin, with U = 2.7 eV on Mo: Mo, majority 0.98 × 3, 0.29, 0.28 and minority 0.26, 0.25, 0.11, 0.10, 0.09."]}, "run_times": {"relaxation_and_ground_state": ["The learned potential PET-MAD, first guess at the structure, which DFT may not use (20 atoms): 11 s on 4 vCPUs (AMD EPYC).", "r²SCAN+U single point, 8 runs (20 atoms): from 14 s (36 k-points, light settings) to 21 s (48 k-points, spin-polarised, light settings) on 4 vCPUs (AMD EPYC), summing to 2.3 min.", "r²SCAN+U single point, 14 runs (spin-polarised): from 7 s (20 atoms, 36 k-points, light settings) to 44 s (40 atoms, 96 k-points) on 16 vCPUs, summing to 4.3 min.", "r²SCAN+U relaxation, 3 runs (spin-polarised): from 12 s (20 atoms, 24 k-points, 6 steps) to 71 s (40 atoms, 96 k-points, 4 steps) on 16 vCPUs (AMD EPYC), summing to 1.7 min.", "r²SCAN+U single point with band energies, 3 runs (40 atoms, spin-polarised): from 21 s (16 k-points, bands at 13 k-points) to 78 s (96 k-points, bands at 73 k-points) on 16 vCPUs (AMD EPYC), summing to 2.7 min.", "r²SCAN+U+SOC single point with band energies (40 atoms, 16 k-points, bands at 13 k-points): 57 s on 16 vCPUs (AMD EPYC).", "Together these used 2.7 vCPU-hours."]}}